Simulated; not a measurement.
{"formula": "Na2CoMn3O8", "space_group": "C2/m", "property": "a calculation that gave no result", "of": {"calculation": "magnetocrystalline anisotropy", "settings": {"functional": "r2SCAN", "self-consistent": false}}, "method": {"name": "magnetocrystalline anisotropy, for the crystal as relaxed in r²SCAN+U (U = 2.3 eV on Co and 1.7 eV on Mn)", "program": "dft"}, "notes": ["The remaining notes are on the crystal's structure and ground state.", "In our tests on oxides, the gap in r²SCAN with a U missed measured ones by 0.5 eV on average, and was about as often too wide as too narrow.", "r²SCAN+U can choose the wrong magnetic order, or give one to a crystal that really has none."], "structure": {"cell": {"a": 11.617, "b": 5.66, "c": 5.051, "beta": 105.35}, "sites": [["Na", "4i", 0.2494, 0, 0.1831], ["Co", "2a", 0, 0, 0], ["Mn", "2b", 0, 0.5, 0], ["Mn", "4h", 0, 0.2489, 0.5], ["O", "4i", 0.0877, 0, 0.3838], ["O", "4i", 0.4059, 0, 0.5735], ["O", "8j", 0.088, 0.2474, 0.881]], "relaxed_in": "r²SCAN+U (U = 2.3 eV on Co and 1.7 eV on Mn)", "starting_structure": "a calculated one, made by putting other elements into a structure from the Materials Project or the Crystallography Open Database and relaxing it with the learned potential PET-OMat"}, "ground_state": {"method": "r²SCAN+U", "program": "dft", "energy_above_hull_meV_per_atom": 13, "magnetic_order": "antiferromagnetic"}, "notes_on_the_results": {"notes": ["The anisotropy is not settled, since the spins' response to spin–orbit coupling comes out unstable. An unstable response may be the method's fault, or the calculated collinear order may be no minimum."]}, "run_times": {"this_calculation": ["r²SCAN single point with force-theorem magnetic anisotropy, stopped by an error, 3 runs (28 atoms, 32 k-points, spin-polarised): 77 s to 2.4 min each on 16 vCPUs (Intel Xeon), summing to 5.5 min."]}}